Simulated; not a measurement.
{"formula": "ZnTiO3", "space_group": "R-3c", "property": "effective masses", "method": {"name": "r²SCAN without spin–orbit coupling or phonons, as the bare bands' conductivity masses, averaged over each edge's carriers at 300 K", "program": "The DFT code and BoltzTraP2 26.3.1", "known_error": "In our tests against HSE06 with spin–orbit coupling, r²SCAN's mean masses were 8% off for the electrons of 12 semiconductors and 13% off for the holes of nine, which were mostly too light."}, "notes": ["A carrier's mass is the harmonic mean over directions.", "The distance to the next band is the least at one k-point, among the states within 0.1 eV of the edge.", "Coordinates of k are in the reciprocal axes of the conventional cell.", "The remaining notes are on the crystal's structure and ground state.", "The gap in r²SCAN is typically 20 to 30% too narrow, by our tests."], "structure": {"cell": {"a": 5.123, "c": 13.504}, "sites": [["Zn", "6a", 0, 0, 0.25], ["Ti", "6b", 0, 0, 0], ["O", "18e", 0.376, 0, 0.25]], "relaxed_in": "r²SCAN", "starting_structure": "a guess, made by putting other elements into a known structure and scaling its cell"}, "values": {"electron_mass_mₑ": 1.3, "electron_masses_by_direction_mₑ": {"in the ab plane": 1.5, "along c": 0.98}, "electron_density_of_states_mass_mₑ": 5.3, "effective_density_of_conduction_states_at_300_K_per_cm3": 3.1e+20, "conduction_bottom_at": "zone-boundary point k = (0, 0.5, 1)", "distance_to_the_next_conduction_band_eV": 0.0, "hole_mass_mₑ": 1.8, "hole_masses_by_direction_mₑ": {"in the ab plane": 1.6, "along c": 2.7}, "hole_density_of_states_mass_mₑ": 4.2, "effective_density_of_valence_states_at_300_K_per_cm3": 2.2e+20, "valence_top_at": "near k = (0.01, 0.03, 0.48)", "distance_to_the_next_valence_band_eV": 0.0}, "ground_state": {"method": "r²SCAN", "program": "dft", "energy_above_hull_meV_per_atom": 67, "magnetic_order": "none"}, "notes_on_the_results": {"notes": ["The remaining notes are on the crystal's structure and ground state.", "Another structure of this formula, one from the Materials Project in space group R-3, lies 58 meV per atom below the crystal."]}, "run_times": {"this_property": ["r²SCAN single point with band energies, 3 runs (10 atoms, 108 k-points): from 7 s (bands at 1 k-point) to 9 s (bands at 31 k-points) on 4 vCPUs (AMD EPYC), summing to 24 s.", "r²SCAN single point with band energies, 4 runs (10 atoms, 108 k-points): from 8 s (bands at 276 k-points) to 11 s (bands at 320 k-points) on 16 vCPUs (AMD EPYC), summing to 35 s.", "BoltzTraP2, band interpolation and Boltzmann transport (10 atoms, 8 bands, 592 irreducible k-points): 32 s on 4 vCPUs (Intel Xeon).", "Together these used 13 vCPU-minutes."]}}